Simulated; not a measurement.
{"formula": "Ba2InZrTe5", "space_group": "Cmc2_1", "property": "band gap", "method": {"name": "HSE06, without phonons or spin–orbit coupling", "program": "dft", "known_error": "We have no test on such magnets, and in our tests on 44 magnetic insulators of 3d metals HSE06 missed the measured gap by 0.7 eV on average."}, "notes": ["Whether the gap is direct is judged in the zone of the magnetic cell, which is twice as large as the crystal's primitive cell and folds its bands.", "Spin–orbit coupling, which is left out, may narrow or close this gap.", "In our tests on 257 tellurides, it took 0.2 eV off the gap in the median, and up to 0.6.", "HSE06 with spin–orbit coupling isn't set up here for magnets.", "The remaining notes are on the crystal's structure and ground state.", "r²SCAN+rVV10 can give a metal moments that are too large, or that the real one lacks, and can choose the wrong order."], "structure": {"cell": {"a": 4.518, "b": 19.964, "c": 14.024}, "sites": [["Ba", "4a", 0, 0.1194, 0], ["Ba", "4a", 0, 0.1362, 0.3796], ["In", "4a", 0, 0.4454, 0.2505], ["Zr", "4a", 0, 0.2116, 0.6697], ["Te", "4a", 0, 0.0536, 0.6321], ["Te", "4a", 0, 0.2906, 0.035], ["Te", "4a", 0, 0.3087, 0.3171], ["Te", "4a", 0, 0.3539, 0.6857], ["Te", "4a", 0, 0.4938, 0.9245]], "relaxed_in": "r²SCAN+rVV10", "starting_structure": "a calculated one from the Alexandria database"}, "values": {"band_gap_eV": 0.2, "gap_type": "indirect", "least_direct_gap_eV": 0.49, "band_gap_with_spin_orbit_eV": null, "sizes_of_the_largest_moments_within_atomic_spheres_μB": {"Zr": 0.55}}, "ground_state": {"method": "r²SCAN+rVV10", "program": "dft", "energy_above_hull_meV_per_atom": 62, "band_gap_eV": 0.0, "band_gap_with_spin_orbit_eV": 0.0, "magnetic_order": "antiferromagnetic"}, "run_times": {"this_property": ["HSE06 single point with band energies, 2 runs (36 atoms, 4 k-points, spin-polarised): 4.5 min (bands at 5 k-points) and 6.4 min (bands at 8 k-points) on 32 vCPUs (Intel Xeon)."]}}